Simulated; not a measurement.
{"formula": "La4Cu5Sb8", "space_group": "P4mm", "property": "optical response and colour of a metal", "method": {"name": "r²SCAN", "program": "dft", "known_error": "In our tests on 21 metals, its reflectance near 633 nm missed the measured one by 4 percentage points in the median, but by 19 to 28 in copper, TiN and AuAl₂, and in an earlier test by 38 in VN."}, "notes": ["The spectrum is that of independent particles, without local fields or spin–orbit coupling. The free electrons' damping isn't calculated, but taken as 0.1 eV. The transitions between bands are smeared by 0.1 eV, and their lifetimes, which would smooth peaks and dips, are left out.", "A reflectance is a flat surface's at normal incidence, and the colour is that of its mirror reflection in daylight. They and ε are means over polarisations. The film is free-standing and has that mean ε, and the sunlight is AM1.5G. The sphere is far smaller than the wavelength, and a value for a range is a mean over photon energy.", "r²SCAN puts the filled d bands of Cu too high, so any transitions from them begin too low, in a true metal by some tenths of an eV. r²SCAN misplaces the f levels of La, so the transitions from or to them are unreliable.", "The lowest plasmon is taken as the first energy at which ε₁ rises through zero with an ε₂ under 2, or under 5 if that zero is sharp. The strongest peak of energy loss can lie far higher. Over 8 eV ε₁ often grazes zero, so the plasmon can be many eV wide, and another zero could have counted. Its energy hasn't been tested against measurement."], "values": {"unscreened_plasma_energy_of_free_electrons_eV": 4.42, "least_unscreened_plasma_energy_over_polarisations_eV": 0.53, "polarisation_of_plasmon_and_onset": "across c", "lowest_plasmon_eV": 14.21, "interband_onset_eV": null, "reflectance_percent": {"450 nm": 51, "550 nm": 50, "633 nm": 50, "650 nm": 50}, "permittivity_at_633_nm": {"ε1": 6.6, "ε2": 19}, "interband_ε2": {"0.5 eV": 21, "0.75 eV": 12, "1 eV": 11, "1.25 eV": 15, "1.5 eV": 16, "2 eV": 19, "3 eV": 15, "5 eV": 8.6}, "colour_CIELAB": {"L*": 76, "a*": 1, "b*": -1, "C*": 1}, "sunlight_absorbed_by_an_opaque_piece_percent": 47, "daylight_through_a_10_nm_film_percent": 23, "width_of_hyperbolic_range_eV": 0.66, "absorption_of_a_small_sphere_in_water_um2_per_um3": {"400 to 700 nm": 13, "700 to 1350 nm": 5.9}, "mean_interband_ε2_from_800_to_2500_nm": 14}, "structure": {"cell": {"a": 4.421, "c": 21.077}, "sites": [["La", "1a", 0, 0, 0], ["La", "1a", 0, 0, 0.4885], ["La", "1b", 0.5, 0.5, 0.2434], ["La", "1b", 0.5, 0.5, 0.7415], ["Cu", "1a", 0, 0, 0.8017], ["Cu", "2c", 0.5, 0, 0.1197], ["Cu", "2c", 0.5, 0, 0.615], ["Sb", "1a", 0, 0, 0.1906], ["Sb", "1a", 0, 0, 0.683], ["Sb", "1b", 0.5, 0.5, 0.0475], ["Sb", "1b", 0.5, 0.5, 0.5439], ["Sb", "2c", 0.5, 0, 0.3666], ["Sb", "2c", 0.5, 0, 0.8722]], "relaxed_in": "r²SCAN", "starting_structure": "a calculated one from the Materials Project"}, "ground_state": {"method": "r²SCAN", "program": "dft", "energy_above_hull_meV_per_atom": 25, "magnetic_order": "none"}, "notes_on_the_results": {"notes": ["The free electrons' plasma energy is 4.42 eV (5.4 across c and 0.5 along c). The plasmon is given for light polarised across c, where the crystal conducts best. That polarisation's ε₁ first rises through zero at 1.35 eV, but with an ε₂ of 18 that is too damped to count as a plasmon. The lowest zero that is sharp, or has little loss, is the plasmon at 14.21 eV.", "Up to 8 eV, the mean ε₂ of the transitions between bands has a local peak of 19 at 2.1 eV. For light polarised across c, the ε₂ of the transitions between bands is already over 1 at 0.3 eV, the lowest energy that is looked at, so no onset is given. A clear window, in which it stays under 1 just above the plasmon, is looked for only where the plasmon lies under 5 eV.", "The absorption of a small sphere of it in water has no strong, clear peak between 0.5 and 5 eV, but rises to 58 μm² per μm³ by 5 eV. The sphere's plasmon needs ε₁ near −3.5 and a small ε₂.", "From 0.3 eV, the lowest energy that is looked at, to 0.96 eV the crystal is hyperbolic: ε₁ is negative for one polarisation and positive for another, and in both larger in size than ε₂. The loss matters least at 0.64 eV, where ε is −60 + 30i across c and 21 + 9.0i along c. Its upper end is set by the negative ε₁, and just beyond it ε is −15 + 15i across c."]}, "run_times": {"this_property": ["r²SCAN single point with independent-particle optics (17 atoms, 144 k-points, 36-point k-mesh for the optics, 296 bands, k·p interpolation between the k-points): 3.5 min on 4 vCPUs (AMD EPYC 9R45)."]}}